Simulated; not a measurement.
{"formula": "K2PdSe10", "space_group": "Pbam", "property": "relaxed structure and ground state", "method": {"name": "HSEsol", "program": "dft", "in_general": "The crystal is relaxed with density functional theory in a plane-wave PAW code, using HSEsol, a hybrid of PBEsol with a quarter of exact exchange at short range, with spin. DFT starts from a learned potential's guess (PET-MAD or PET-OMat) where that lies near the starting structure, and from the starting structure too where the guess goes far. A few collinear magnetic orders are tried wherever a moment survives, and the relaxation keeps the starting symmetry unless such an order lowers it. All this is at 0 K, for perfectly ordered crystals, without zero-point energy, spin–orbit coupling, a Hubbard U or long-range dispersion forces. Here r²SCAN relaxes each crystal first and searches its magnetic orders. HSEsol then relaxes it again on a coarser k-mesh, and its energy is corrected to the usual mesh by the change that r²SCAN shows between the two. In HSE06, where we tested it, that leaves an error of about 2 meV per atom in an insulator, and up to 20 in a metal. Where both functionals give a crystal no moments and a gap of over 0.15 eV, and r²SCAN shows that the coarser mesh displaces its structure, that is corrected in the same way.", "caveats": ["HSEsol keeps HSE06's screening length, which HSE06's authors chose partly by its agreement with 13 solids' measured band gaps, and this crystal may have been among them."]}, "structure": {"cell": {"a": 8.319, "b": 16.414, "c": 10.978}, "sites": [["K", "4g", 0.2239, 0.1221, 0], ["K", "4h", 0.2404, 0.3869, 0.5], ["Pd", "4e", 0, 0, 0.2517], ["Se", "4g", 0.1545, 0.4093, 0], ["Se", "4h", 0.1769, 0.1737, 0.5], ["Se", "8i", 0.0306, 0.854, 0.233], ["Se", "8i", 0.1569, 0.6493, 0.3319], ["Se", "8i", 0.2067, 0.3253, 0.1672], ["Se", "8i", 0.211, 0.5153, 0.2685]], "relaxed_in": "HSEsol", "starting_structure": "a measured one from the Crystallography Open Database", "before_relaxation": {"space_group": "Pbam", "cell": {"a": 8.293, "b": 16.432, "c": 10.987}, "sites": [["K", "4g", 0.2224, 0.1256, 0], ["K", "4h", 0.2329, 0.3881, 0.5], ["Pd", "4e", 0, 0, 0.2515], ["Se", "4g", 0.1464, 0.4106, 0], ["Se", "4h", 0.1729, 0.1763, 0.5], ["Se", "8i", 0.0353, 0.8535, 0.2322], ["Se", "8i", 0.1555, 0.6524, 0.3329], ["Se", "8i", 0.1992, 0.3249, 0.1666], ["Se", "8i", 0.2083, 0.5175, 0.2692]]}}, "values": {"volume_Å3_per_atom": 28.83, "density_g_per_cm3": 4.32, "formation_energy_eV_per_atom": -0.459, "band_gap_eV": 1.63, "least_direct_gap_eV": 1.63, "magnetic_order": "none"}, "measured": ["The calculation began from the structure of COD 8107492 (Kim, Zeitschrift für Kristallographie - New Crystal Structures, 2023, doi:10.1515/ncrs-2023-0081)."], "notes_on_the_results": {"notes": ["Relaxed K₂PdSe₁₀: space group Pbam, 52 atoms in the primitive cell, 28.83 Å³ per atom, 4.32 g/cm³", "Neighbours: K1 and K2 have 10 Se at 3.31 to 3.83 Å [2 more Se at 4.40 to 4.50 Å]. Pd has 4 Se at 2.42 Å [PdSe₄ square]. Se1, Se2, Se4 and Se5 have 2 Se at 2.34 to 2.35 Å (104 to 107° apart) and 2 K at 3.54 to 3.83 Å. Se3 and Se6 have 1 Se at 2.35 Å, 1 Pd at 2.42 Å (Se–Se–Pd 108 to 109°) and 2 K at 3.31 to 3.54 Å. The shortest K–Pd distance is 3.89 Å.", "DFT ends in this structure both from the starting structure and from a learned potential's guess. Those two relaxations were in r²SCAN, from whose result HSEsol went on.", "Formation energy: −0.459 eV per atom, from bcc K (space group Im-3m), fcc Pd (space group Fm-3m, ferromagnetic in the lowest state that our search found in HSEsol, unlike the real metal) and trigonal Se (space group P3_121).", "Magnetism: no moments.", "r²SCAN had relaxed the crystal to 30.48 Å³ per atom.", "Band gap (HSEsol): 1.63 eV, direct, at Γ. On this structure r²SCAN's gap is 1.08 eV, and direct."]}, "run_times": {"this_calculation": ["The learned potential PET-MAD, first guess at the structure, which DFT may not use (52 atoms): 24 s on 4 vCPUs (AMD EPYC).", "r²SCAN single point, 4 runs (52 atoms): from 33 s (36 k-points) to 51 s (8 k-points, spin-polarised) on 16 vCPUs, summing to 3.0 min.", "r²SCAN single point (52 atoms, 4 k-points): 50 s on 4 vCPUs (Intel Xeon).", "r²SCAN relaxation, 2 runs (52 atoms): 45 s (4 k-points, 6 steps) and 60 s (8 k-points, 7 steps) on 16 vCPUs.", "HSEsol relaxation (52 atoms, 4 k-points, 8 steps): 59 min on 32 vCPUs (Intel Xeon).", "r²SCAN single point with band energies, 2 runs (52 atoms, 8 k-points): 26 s (bands at 4 k-points) and 78 s (bands at 33 k-points) on 16 vCPUs (AMD EPYC).", "HSEsol single point with band energies (52 atoms, 4 k-points, bands at 2 k-points): 99 min on 32 vCPUs (Intel Xeon).", "Together these used 86 vCPU-hours."]}}